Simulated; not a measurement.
{"formula": "Ca6HfO8", "space_group": "Fm-3m", "property": "thermal expansion", "method": {"name": "the quasi-harmonic approximation to first order (Grüneisen's relation), by finite displacements in r²SCAN", "program": "The DFT code for the forces and stresses, with our own scripts for the phonons and their sums", "known_error": "In our test of r²SCAN on 31 insulators without moments, mostly simple and all bonded in three dimensions, the mean coefficient near 300 K was typically 9% from the measured one, and nine in ten were within 20%."}, "notes": ["The phonons are frozen waves at one special wavevector, in a supercell of 30 atoms, with the crystal pulled and pushed by up to 0.8%.", "The modes and the stiffness are kept as at 0 K, so above 300 K a real crystal's coefficient usually rises further than these do.", "The full quasi-harmonic approximation, which lets the crystal soften as it swells and here, as a simplification, takes each frequency as a straight line in the strain, tends to overshoot in insulators.", "The middle third of the modes may mix unlike ones, so its mean frequency may be that of none of them.", "In our test, a finer set of wavevectors typically moved the Grüneisen parameter of a group of modes by under 0.1, but by up to 0.4, and its mean frequency by up to 6%.", "The listed modes are at the volume of 0 K, and their Grüneisen parameters are for pressure from all sides. A single mode's is less sure than a group's, above all at a low frequency.", "Left out are defects, melting and other changes of phase, and any anharmonicity beyond the modes' shift with strain.", "A mean coefficient is over the directions, and at one temperature unless a range is named. The bulk moduli are Reuss's bound. Those at 0 and 300 K are the static lattice's at those temperatures' volumes, so they have only the softening that comes from swelling. The modes are grouped by frequency, and their Grüneisen parameters are weighted by heat capacity. Those, the thermal pressures and any compliances are at the volume of 0 K with zero-point motion, and the mean coefficient is the thermal pressure over three times the modulus there.", "The values leave out spin–orbit coupling.", "The remaining notes are on the crystal's structure and ground state.", "The gap in r²SCAN is typically 20 to 30% too narrow, by our tests."], "structure": {"cell": {"a": 9.529}, "sites": [["Ca", "24d", 0, 0.25, 0.25], ["Hf", "4a", 0, 0, 0], ["O", "8c", 0.25, 0.25, 0.25], ["O", "24e", 0.2202, 0, 0]], "relaxed_in": "r²SCAN", "starting_structure": "a calculated one from the Materials Project"}, "values": {"mean_linear_expansion_at_300_K_1e-6_per_K": 11.1, "mean_linear_expansion_by_temperature_1e-6_per_K": {"100 K": 4.4, "200 K": 9.2, "300 K": 11.1, "400 K": 11.9, "500 K": 12.3, "700 K": 12.6, "1000 K": 12.9, "1300 K": 12.9}, "mean_linear_expansion_from_300_to_1000_K_1e-6_per_K": 12.4, "fully_quasi_harmonic_expansion_at_300_K_1e-6_per_K": 11.6, "mean_gruneisen_parameter_at_300_K": 1.5, "mean_frequency_by_third_of_the_modes_cm-1": {"lowest": 172, "middle": 300, "highest": 448}, "gruneisen_parameter_by_third_of_the_modes": {"lowest": 1.5, "middle": 1.9, "highest": 1.0}, "part_of_mean_expansion_by_third_of_the_modes_1e-6_per_K": {"lowest": 4.1, "middle": 4.8, "highest": 2.1}, "thermal_pressure_at_300_K_MPa_per_K": 3.5, "zero_point_swelling_percent_of_volume": 0.8, "volume_at_300_K_Å3_per_atom": 14.62, "density_at_300_K_g_per_cm3": 4.14, "static_bulk_modulus_GPa": 109, "bulk_modulus_at_0_K_GPa": 106, "bulk_modulus_at_300_K_GPa": 104, "heat_capacity_at_constant_pressure_at_300_K_J_per_K_mol_atoms": 20.9, "specific_heat_at_300_K_J_per_g_K": 0.572, "calculated_wavevectors": [{"at": "L", "modes_as_cm-1_and_gruneisen_parameter": [[87, 1.7], [87, 1.7], [124, 0.8], [142, 1.1], [142, 1.1], [144, 1.1], [146, 1.6], [146, 1.6], [193, 1.26], [212, 2.08], [218, 1.36], [218, 1.36], [238, 2.04], [238, 2.04], [251, 1.33], [251, 1.33], [262, 1.07], [283, 2.56], [283, 2.56], [286, 2.65], [291, 2.51], [291, 2.51], [308, 2.11], [312, 2.21], [312, 2.21], [317, 0.94], [322, 1.15], [322, 1.15], [326, 1.85], [334, 1.77], [334, 1.77], [335, 1.87], [373, 0.86], [417, 0.88], [417, 0.88], [432, 1.03], [432, 1.03], [433, 0.96], [433, 0.96], [449, 0.87], [479, 0.69], [479, 0.69], [517, 1.12], [565, 0.75], [619, 0.52]]}]}, "ground_state": {"method": "r²SCAN", "program": "dft", "energy_above_hull_meV_per_atom": 12, "magnetic_order": "none"}, "notes_on_the_results": {"notes": ["The wavevectors were chosen by the learned potentials PET-OMAD and PET-MAD, which give 13.5 and 10.7 × 10⁻⁶/K for the mean coefficient at 300 K, on structures that the potentials relaxed and DFT didn't. In our tests such a set typically missed a denser one's mean coefficient by 1%, and one time in ten by 4%.", "No mode at these wavevectors has a negative Grüneisen parameter.", "In DFT the crystal has no imaginary mode at the wavevectors that were calculated for these numbers, near the volume that zero-point motion gives it. It is stable throughout the zone in the learned potentials PET-OMAD, PET-MAD and PET-OMat, on structures that the potentials relaxed and DFT didn't.", "A separate calculation of its harmonic spectrum, by frozen waves, found no imaginary mode at its own wavevectors."]}, "run_times": {"this_property": ["The learned potential PET-OMAD, relaxation, and quasi-harmonic phonons in supercells (15-atom unit cell): 60 s on 4 vCPUs (AMD EPYC).", "The learned potential PET-MAD, relaxation, and quasi-harmonic phonons in supercells (15-atom unit cell): 82 s on 4 vCPUs (AMD EPYC).", "The learned potential PET-OMat, relaxation, and quasi-harmonic phonons in supercells (15-atom unit cell): 62 s on 4 vCPUs (AMD EPYC).", "r²SCAN single point, 20 runs: from 6 s (15 atoms, 5×5×5 k-mesh) to 87 s (30 atoms, 24 k-points) on 4 vCPUs, summing to 8.9 min.", "Together these used 49 vCPU-minutes."]}}